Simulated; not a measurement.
{"formula": "Y3GaTe2", "space_group": "Immm", "property": "electric field gradients and quadrupole couplings", "method": {"name": "r²SCAN+rVV10", "program": "dft", "known_error": "In our tests on 74 crystals, 83 quadrupole couplings of various elements lay typically 10% from the measured ones, and within 25% four times in five, though small ones can be far off."}, "notes": ["The gradients are for atoms at rest. Vzz is the tensor's principal value of largest size. A coupling is the size of eQVzz/h, for the isotope's tabulated quadrupole moment Q (Stone, IAEA, INDC(NDS)-0833, 2021). A site's number counts its element's sites in the structure's order.", "Spin–orbit coupling is left out, which can move the gradients at and beside Te. In our tests it moved some heavy elements' by next to nothing, and Bi's in Bi₂Se₃ by over half."], "caution": "Some of these results are doubtful; see the notes after them.", "structure": {"cell": {"a": 4.211, "b": 6.061, "c": 13.186}, "sites": [["Y", "2a", 0, 0, 0], ["Y", "4i", 0, 0, 0.3495], ["Ga", "2d", 0.5, 0, 0.5], ["Te", "4j", 0.5, 0, 0.1734]], "relaxed_in": "r²SCAN+rVV10", "starting_structure": "a calculated one from the Alexandria database"}, "values": {"sites": {"Y1": {"Vzz_1e21_V_per_m2": -7.41, "asymmetry": 0.19}, "Y2": {"Vzz_1e21_V_per_m2": 2.35, "asymmetry": 0.13}, "Ga": {"Vzz_1e21_V_per_m2": 3.05, "asymmetry": 0.67, "Vzz_axis": "along a", "isotope": "69Ga", "quadrupole_coupling_size_MHz": 12.6, "highest_NQR_line_MHz": 6.76}, "Te": {"Vzz_1e21_V_per_m2": -4.65, "asymmetry": 0.48}}}, "ground_state": {"method": "r²SCAN+rVV10", "program": "dft", "energy_above_hull_meV_per_atom": 19, "magnetic_order": "none"}, "notes_on_the_results": {"notes": ["By Löwdin's projections, Ga's p orbital along the axis of Vzz holds 0.86 electrons, and the two across it 0.96 each on average. These counts move charge from anions to cations, so they compare only between sites with like neighbours, and to about 0.03 electron. In our tests an imbalance of under 0.2 electron followed the gradient poorly.", "At Y1, Y2 and Te, a coarser mesh of k-points may change the gradient by up to a quarter, or by 0.04 × 10²¹ V/m² where it is small."]}, "run_times": {"this_property": ["r²SCAN+rVV10 single point with electric field gradients, 2 runs (6 atoms): 11 s (1,125 k-points) and 17 s (2,560 k-points) on 16 vCPUs (AMD EPYC).", "r²SCAN+rVV10 single point (6 atoms, 540 k-points): 26 s on 4 vCPUs (AMD EPYC).", "Together these used 9.2 vCPU-minutes."]}}